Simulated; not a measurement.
{"formula": "PtGe", "space_group": "Pnma", "property": "vacancy", "of": {"defect": "Ge vacancy", "charge": 0}, "method": {"name": "r²SCAN supercell, relaxed in a fixed cell", "program": "dft", "known_error": "In 25 pure metals the vacancy's energy was 0.3 eV from the measured one on average and up to 1.1 eV off; no alloy or metallic compound was checked, and of magnetic compounds only two oxides, whose O vacancies were 0.3 and 0.9 eV too high."}, "notes": ["It is in a supercell of 64 atoms that repeats every 11.2 Å.", "In the compound the chemical potential of Ge is at most its element's, and wherever it is lower, the vacancy costs less by as much.", "The values leave out spin–orbit coupling."], "values": {"formation_energy_with_its_atom_put_in_its_element_eV": 0.94, "the_same_with_no_atom_moved_eV": 1.35, "element_as": "Ge (space group Fd-3m)", "change_of_net_moment_muB": 0.0}, "structure": {"cell": {"a": 5.777, "b": 3.712, "c": 6.125}, "sites": [["Pt", "4c", 0.003, 0.25, 0.1935], ["Ge", "4c", 0.3131, 0.25, 0.9129]], "relaxed_in": "r²SCAN", "starting_structure": "a measured one from the Crystallography Open Database"}, "ground_state": {"method": "r²SCAN", "program": "dft", "energy_above_hull_meV_per_atom": 0, "magnetic_order": "none"}, "notes_on_the_results": {"notes": ["Relaxing moves the nearest atoms: 6 Pt by between 0.07 Å inwards and 0.06 Å outwards.", "A learned potential (PET-OMat) gave DFT its first guess, and found no other low minimum by pushing the atoms around this vacancy."]}, "run_times": {"this_property": ["The learned potential PET-OMat, relaxations of a supercell with a vacancy (63 atoms, 1 defect position): 29 s on 16 vCPUs (AMD EPYC).", "r²SCAN relaxation in a fixed cell, 2 runs (16 k-points, 4 steps): 69 s (63 atoms) and 1.9 min (64 atoms) on 16 vCPUs.", "r²SCAN single point, 4 runs (63 atoms): from 43 s (16 k-points) to 4.2 min (5×5×5 k-mesh) on 16 vCPUs (AMD EPYC), summing to 7.8 min.", "r²SCAN single point, 2 runs (8 atoms): 8 s (128 k-points) and 26 s (1,000 k-points) on 4 vCPUs (AMD EPYC).", "Together these used 3.1 vCPU-hours.", "Its runs, timed or not, include those on the perfect crystal, but not any shared ones behind its element's energy."]}}